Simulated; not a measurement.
{"formula": "CdIr2F12", "space_group": "C2/c", "property": "relaxed structure and formation energy", "method": {"name": "r²SCAN", "program": "our DFT code", "known_error": "On oxides and halides in our tests, it missed measured formation enthalpies by 0.07 eV per atom and volumes by 1% on average. Its competing phases and elements may have used any of our builds. Put on one zero, their energies agreed within 0.13 meV per atom in nine of ten, but about one magnetic run in fifty ended in another state."}, "notes": ["The values with spin–orbit coupling rest on a further run, with no atom moved and the spins started along c. All the others leave it out. In our tests on six compounds, our DFT code and VASP differed by 0.01 eV per atom on average in the coupling's effect on the formation energy.", "The hull is built from a list of measured and predicted phases of these elements, in the same method. Most of those were relaxed by a learned potential and then loosely by DFT, which in a few left the potential's cell as it was.", "In our tests the cohesive energies of 22 transition metals missed by 0.4 eV per atom on average, and a compound carries its elements' errors in proportion.", "A label such as F1 counts that element's sites, in the structure's order.", "The formation energy is relative to hcp Cd, fcc Ir and F₂ molecules.", "Our list of phases has no other structure of this formula, so none was compared.", "The magnetic orders were compared without spin–orbit coupling, which is strong on Ir, and can change which is lowest.", "r²SCAN can choose the wrong magnetic order, or give one to a crystal that really has none."], "caution": "Some of these results are doubtful; see the notes after them.", "values": {"formation_energy_eV_per_atom": -1.828, "energy_above_hull_meV_per_atom": 0, "cohesive_energy_eV_per_atom": 3.55, "band_gap_eV": 0.49, "gap_is_direct": false, "least_direct_gap_eV": 0.51, "density_g_per_cm3": 5.7, "volume_Å3_per_atom": 14.08, "magnetic_order": "antiferromagnetic", "kind_of_order_is_decided_in_this_method": true, "net_moment_μB_per_formula_unit": 0.0, "formation_energy_with_spin_orbit_eV_per_atom": -1.853, "band_gap_with_spin_orbit_eV": 0.57, "dimensions_of_bonding": 3, "is_polar": false, "nearest_neighbours_Å": {"Ir–F": 1.82, "Cd–F": 2.28}, "neighbours": {"Cd": "8 F (4 at 2.28, 2 at 2.39 and 2 at 2.42 Å)", "Ir": "6 F at 1.82 to 1.94 Å [IrF₆ octahedron, angles 82 to 97°]", "F1 and F6": "1 Ir at 1.82 to 1.87 Å", "F2, F3, F4 and F5": "1 Ir at 1.89 to 1.94 Å and 1 Cd at 2.28 to 2.42 Å (Ir–F–Cd 104 to 144°)"}, "shortest_distances_of_other_pairs_Å": {"Cd–Ir": 3.44}, "lowest_mixture_of_other_formulas": [{"formula": "CdIrF6", "space_group": "R-3", "share_of_atoms": 0.533, "formation_energy_eV_per_atom": -1.977, "structure_is_by_analogy": true}, {"formula": "IrF6", "space_group": "Pnma", "share_of_atoms": 0.467, "formation_energy_eV_per_atom": -1.634, "structure_is_from": "the Materials Project"}], "energy_above_that_mixture_meV_per_atom": -11}, "structure": {"cell": {"a": 11.071, "b": 9.213, "c": 9.454, "beta": 118.81}, "sites": [["Cd", "4e", 0, 0.2389, 0.25], ["Ir", "8f", 0.2504, 0.5002, 0.3526], ["F", "8f", 0.1244, 0.3656, 0.723], ["F", "8f", 0.1275, 0.4369, 0.4285], ["F", "8f", 0.1258, 0.1458, 0.5182], ["F", "8f", 0.1283, 0.0531, 0.2318], ["F", "8f", 0.1538, 0.3525, 0.191], ["F", "8f", 0.1519, 0.1332, 0.9816]], "relaxed_in": "r²SCAN", "before_relaxation": {"source": "a guess, made by putting other elements into another crystal's structure, and relaxing or resizing it with learned potentials", "space_group": "C2/c", "cell": {"a": 11.224, "b": 8.8, "c": 10.057, "beta": 118.82}, "sites": [["Cd", "4e", 0, 0.1816, 0.25], ["Ir", "8f", 0.2478, 0.497, 0.366], ["F", "8f", 0.1333, 0.3567, 0.735], ["F", "8f", 0.1334, 0.4714, 0.4507], ["F", "8f", 0.1342, 0.1604, 0.5027], ["F", "8f", 0.1357, 0.0094, 0.226], ["F", "8f", 0.1411, 0.3408, 0.223], ["F", "8f", 0.1431, 0.1413, 0.9927]]}}, "notes_on_the_results": {"notes": ["DFT reaches this structure both by itself and after a learned potential has taken the relaxation's first steps. No distortion of lower symmetry was looked for, except any that an order of spins or orbitals brings, so the crystal may be unstable against one.", "The crystal's relaxation moved far from the starting structure.", "Through its 8 F, Cd shares edges with 2 Ir, and corners with 4 Ir. Through its 6 F, Ir shares an edge with 1 Cd, and corners with 2 Cd.", "The band gap is indirect, from Γ to the zone-boundary point k = (1, 0, 0). The least direct gap lies at the zone-boundary point k = (1, 0, 0). Here k is in the reciprocal axes of the conventional cell.", "Without a U, the gap in r²SCAN of a compound with moments on an open d shell can be several times too narrow.", "By the formula's charges, its Ir has four 5d electrons, and in an octahedron spin–orbit coupling usually leaves such an ion with no moment (J = 0). So the real crystal may well have no moments on Ir, and no order of them. In our tests K₂OsBr₆ and Ba₂YIrO₆ kept their moments even with the coupling, though both are really non-magnetic (Warzanowski et al., doi:10.1103/PhysRevB.108.125120, 2023; and Hammerath et al., arXiv:1707.06027, 2017)."]}, "run_times": {"relaxation_and_ground_state": ["The learned potential PET-MAD, first guess at the structure, which DFT may not use (30 atoms): 15 s on 4 vCPUs (AMD EPYC).", "Our DFT code, r²SCAN single point, 18 runs (spin-polarised): from 7 s (30 atoms, 32 k-points, light settings) to 1.8 min (30 atoms, 100 k-points) on 16 vCPUs, summing to 9.9 min.", "Our DFT code, r²SCAN single point (30 atoms, 32 k-points, light settings): 31 s on 4 vCPUs (Intel Xeon).", "Our DFT code, r²SCAN relaxation, 3 runs (30 atoms, spin-polarised): from 20 s (36 k-points, 2 steps) to 72 s (36 k-points, 9 steps) on 16 vCPUs (Intel Xeon), summing to 2.6 min.", "Our DFT code, r²SCAN single point with band energies, 3 runs (30 atoms, spin-polarised): from 27 s (32 k-points, bands at 12 k-points) to 1.9 min (100 k-points, bands at 107 k-points) on 16 vCPUs (Intel Xeon), summing to 3.6 min.", "Our DFT code, r²SCAN+SOC single point with band energies (30 atoms, 32 k-points, bands at 12 k-points): 95 s on 16 vCPUs (Intel Xeon).", "Together these used 4.8 vCPU-hours."]}}